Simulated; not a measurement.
{"formula": "C14H17BrCl2N2S", "space_group": "P-1", "property": "Bader charges", "method": {"name": "r²SCAN+rVV10, with Bader's analysis of the density", "program": "our DFT code", "known_error": "In our tests on over 100 crystals, our DFT code's and VASP's mean charges of an element differed by 0.01 e in the median, and by about 0.3 e at most, in perchlorates, where our DFT code's match a calculation with all the electrons."}, "notes": ["Sites are numbered by element in the order of the structure's list, and are given only where an element's atoms differ by 0.05 e or more.", "A Bader charge is not an oxidation state: in a salt it's usually smaller, and in an alloy it also counts how the atoms share the space.", "Our own script averages the atoms' charges, and gives any maximum of the density on a bond between two like atoms of a non-metal or metalloid to those atoms.", "The remaining notes are on the crystal's structure and ground state.", "In a crystal of molecules, the gap in r²SCAN+rVV10 was typically 35 to 45% narrower than by G₀W₀ in our tests."], "structure": {"cell": {"a": 8.658, "b": 9.304, "c": 11.606, "alpha": 103.27, "beta": 90.19, "gamma": 117.27}, "sites": [["C", "2i", -0.0034, 0.8131, 0.5532], ["C", "2i", 0.0146, 0.4376, 0.7224], ["C", "2i", 0.0464, 0.82, 0.4395], ["C", "2i", 0.0736, 0.3101, 0.6687], ["C", "2i", 0.0854, 0.5722, 0.8186], ["C", "2i", 0.1044, 0.9287, 0.6555], ["C", "2i", 0.16, 0.4105, 0.2405], ["C", "2i", 0.2087, 0.9517, 0.4323], ["C", "2i", 0.2355, 0.7343, 0.0252], ["C", "2i", 0.2562, 0.6522, 0.9], ["C", "2i", 0.2669, 0.0534, 0.6434], ["C", "2i", 0.3172, 0.5249, 0.9101], ["C", "2i", 0.3215, 0.068, 0.5326], ["C", "2i", 0.3953, 0.7873, 0.8475], ["H", "2i", 0.0152, 0.7609, 0.9035], ["H", "2i", 0.0823, 0.2488, 0.7365], ["H", "2i", 0.0632, 0.9264, 0.7434], ["H", "2i", 0.1326, 0.2838, 0.4405], ["H", "2i", 0.1326, 0.644, 0.0642], ["H", "2i", 0.2046, 0.3731, 0.6424], ["H", "2i", 0.2069, 0.8376, 0.0274], ["H", "2i", 0.2177, 0.4199, 0.9395], ["H", "2i", 0.2357, 0.2366, 0.1739], ["H", "2i", 0.3531, 0.4753, 0.8263], ["H", "2i", 0.3581, 0.7866, 0.0831], ["H", "2i", 0.3624, 0.3875, 0.306], ["H", "2i", 0.3585, 0.8836, 0.8417], ["H", "2i", 0.413, 0.7323, 0.758], ["H", "2i", 0.4342, 0.5873, 0.9756], ["H", "2i", 0.4448, 0.1701, 0.5238], ["H", "2i", 0.4796, 0.1515, 0.095], ["N", "2i", 0.0165, 0.3463, 0.1628], ["N", "2i", 0.2719, 0.3487, 0.2335], ["S", "2i", 0.1781, 0.5819, 0.346], ["Br", "1a", 0, 0, 0], ["Br", "1h", 0.5, 0.5, 0.5], ["Cl", "2i", 0.2733, 0.9763, 0.2938], ["Cl", "2i", 0.4031, 0.1993, 0.7702]], "relaxed_in": "r²SCAN+rVV10", "starting_structure": "a measured one from the Crystallography Open Database"}, "values": {"mean_charges_e": {"C": 0.1, "H": 0.12, "N": -1.32, "S": 0.37, "Br": -0.75, "Cl": -0.25}, "charges_of_unlike_sites_e": {"C1": -0.02, "C2": -0.16, "C3": 0.02, "C4": 0.05, "C5": 0.41, "C6": 0.01, "C7": 1.01, "C8": 0.04, "C9": -0.04, "C10": 0.12, "C11": 0.04, "C12": -0.02, "C13": 0.06, "C14": -0.03, "H1": 0.49, "H2": 0.07, "H3": 0.09, "H4": 0.09, "H5": 0.01, "H6": 0.08, "H7": 0.01, "H8": 0.01, "H9": 0.47, "H10": 0.03, "H11": 0.03, "H12": 0.49, "H13": 0.02, "H14": 0.02, "H15": 0.01, "H16": 0.12, "H17": 0.01, "N1": -1.34, "N2": -1.29}, "mean_basin_volumes_Å3": {"C": 9.3, "H": 6.0, "N": 15.0, "S": 24.7, "Br": 44.5, "Cl": 29.7}}, "ground_state": {"method": "r²SCAN+rVV10", "program": "our DFT code", "energy_above_hull_meV_per_atom": 181, "magnetic_order": "none"}, "notes_on_the_results": {"notes": ["The basins leave out 3% of the cell, where the density is under 0.001 electrons per bohr³."]}, "run_times": {"this_property": ["Our DFT code, r²SCAN+rVV10 single point with Bader charges (74 atoms, 60 k-points): 84 s on 16 vCPUs (Intel Xeon)."]}}